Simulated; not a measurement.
{"formula": "RbAgGa2Cl8", "space_group": "P-3", "property": "electric field gradients and quadrupole couplings", "method": {"name": "r²SCAN+rVV10", "program": "dft", "known_error": "In our tests on 74 crystals, 83 quadrupole couplings of various elements lay typically 10% from the measured ones, and within 25% four times in five, though small ones can be far off."}, "notes": ["The gradients are for atoms at rest. Vzz is the tensor's principal value of largest size. A coupling is the size of eQVzz/h, for the isotope's tabulated quadrupole moment Q (Stone, IAEA, INDC(NDS)-0833, 2021). A site's number counts its element's sites in the structure's order.", "The remaining notes are on the crystal's structure and ground state.", "r²SCAN+rVV10 puts Cu's and Ag's filled d levels too high, so such a compound's gap is typically 1 to 2 eV too narrow, and can close."], "structure": {"cell": {"a": 6.319, "c": 9.174}, "sites": [["Rb", "1a", 0, 0, 0], ["Ag", "1b", 0, 0, 0.5], ["Ga", "2d", "1/3", "2/3", 0.2473], ["Cl", "2d", "1/3", "2/3", 0.0093], ["Cl", "6g", -0.0002, 0.3407, 0.3192]], "relaxed_in": "r²SCAN+rVV10", "starting_structure": "a calculated one from the Alexandria database"}, "values": {"sites": {"Rb": {"Vzz_1e21_V_per_m2": 0.37, "asymmetry": 0.0, "isotope": "87Rb", "quadrupole_coupling_size_MHz": 1.18, "highest_NQR_line_MHz": 0.59}, "Ag": {"Vzz_1e21_V_per_m2": -1.3, "asymmetry": 0.0}, "Ga": {"Vzz_1e21_V_per_m2": -0.033, "asymmetry": 0.0, "isotope": "69Ga", "quadrupole_coupling_size_MHz": 0.138, "highest_NQR_line_MHz": 0.069}, "Cl1": {"Vzz_1e21_V_per_m2": 16.5, "asymmetry": 0.0, "Vzz_axis": "along c (towards a neighbouring Ga)", "isotope": "35Cl", "quadrupole_coupling_size_MHz": 32.6, "highest_NQR_line_MHz": 16.3}, "Cl2": {"Vzz_1e21_V_per_m2": 16.9, "asymmetry": 0.16, "Vzz_axis": "towards a neighbouring Ga", "isotope": "35Cl", "quadrupole_coupling_size_MHz": 33.4, "highest_NQR_line_MHz": 16.8}}}, "ground_state": {"method": "r²SCAN+rVV10", "program": "dft", "energy_above_hull_meV_per_atom": 0, "magnetic_order": "none"}, "notes_on_the_results": {"notes": ["By Löwdin's projections, Cl1's p orbital along the axis of Vzz holds 1.62 electrons, and the two across it 1.92 each on average; Cl2's p orbital along the axis of Vzz holds 1.62 electrons, and the two across it 1.91 each on average. These counts move charge from anions to cations, so they compare only between sites with like neighbours, and to about 0.03 electron. In our tests such counts followed large changes of a gradient, but not always those of about 10%."]}, "run_times": {"this_property": ["r²SCAN+rVV10 single point with electric field gradients (12 atoms, 150 k-points): 10 s on 16 vCPUs (Intel Xeon).", "r²SCAN+rVV10 single point (12 atoms, 150 k-points): 10 s on 16 vCPUs (Intel Xeon).", "Together these used 5.3 vCPU-minutes."]}}